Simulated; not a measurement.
{"formula": "Bi3O3S", "space_group": "R-3", "property": "optical response and colour of a metal", "method": {"name": "r²SCAN", "program": "dft", "known_error": "In our tests on 21 metals, its reflectance near 633 nm missed the measured one by 4 percentage points in the median, but by 19 to 28 in copper, TiN and AuAl₂, and in an earlier test by 38 in VN."}, "notes": ["The spectrum is that of independent particles, without local fields or spin–orbit coupling. The free electrons' damping isn't calculated, but taken as 0.1 eV. The transitions between bands are smeared by 0.1 eV, and their lifetimes, which would smooth peaks and dips, are left out.", "A reflectance is a flat surface's at normal incidence, and the colour is that of its mirror reflection in daylight. They and ε are means over polarisations. The film is free-standing and has that mean ε, and the sunlight is AM1.5G. The sphere is far smaller than the wavelength, and a value for a range is a mean over photon energy. The dip is the lowest clear local minimum from 390 to 750 nm, and its place is only rough.", "The lowest plasmon is taken as the first energy at which ε₁ rises through zero with an ε₂ under 2, or under 5 if that zero is sharp. The strongest peak of energy loss can lie far higher. Over 8 eV ε₁ often grazes zero, so the plasmon can be many eV wide, and another zero could have counted. Its energy hasn't been tested against measurement."], "structure": {"cell": {"a": 6.926, "c": 20.397}, "sites": [["Bi", "18f", -0.0012, 0.3596, 0.0745], ["O", "18f", 0.0236, 0.7447, 0.7014], ["S", "6c", 0, 0, 0.1683]], "relaxed_in": "r²SCAN", "starting_structure": "a calculated one from the Alexandria database"}, "values": {"unscreened_plasma_energy_of_free_electrons_eV": 1.77, "least_unscreened_plasma_energy_over_polarisations_eV": 1.58, "polarisation_of_plasmon_and_onset": "across c", "lowest_plasmon_eV": 9.77, "interband_onset_eV": null, "reflectance_percent": {"450 nm": 25, "550 nm": 22, "633 nm": 18, "650 nm": 19}, "permittivity_at_633_nm": {"ε1": 3.7, "ε2": 3.2}, "dip_in_reflectance": {"wavelength_nm": 610, "reflectance_percent": 17}, "interband_ε2": {"0.5 eV": 12, "0.75 eV": 9.9, "1 eV": 13, "1.25 eV": 13, "1.5 eV": 6.4, "2 eV": 2.8, "3 eV": 3.7, "5 eV": 9.0}, "colour_CIELAB": {"L*": 53, "a*": -5, "b*": -8, "C*": 9}, "sunlight_absorbed_by_an_opaque_piece_percent": 69, "daylight_through_a_10_nm_film_percent": 69, "width_of_hyperbolic_range_eV": 0.0, "absorption_of_a_small_sphere_in_water_um2_per_um3": {"400 to 700 nm": 8.4, "700 to 1350 nm": 11}, "mean_interband_ε2_from_800_to_2500_nm": 11}, "ground_state": {"method": "r²SCAN", "program": "dft", "energy_above_hull_meV_per_atom": 124, "magnetic_order": "none"}, "notes_on_the_results": {"notes": ["The free electrons' plasma energy is 1.77 eV (1.9 across c and 1.6 along c). The plasmon is given for light polarised across c, where the crystal conducts best. That polarisation's ε₁ first rises through zero at 0.57 eV, but with an ε₂ of 13 that is too damped to count as a plasmon. The lowest zero that is sharp, or has little loss, is the plasmon at 9.77 eV.", "Up to 8 eV, the mean ε₂ of the transitions between bands has local peaks of 15 at 1.1 eV and 10 at 3.7 eV. For light polarised across c, the ε₂ of the transitions between bands is already over 1 at 0.3 eV, the lowest energy that is looked at, so no onset is given. A clear window, in which it stays under 1 just above the plasmon, is looked for only where the plasmon lies under 5 eV.", "At 633 nm, depending on the polarisation, it reflects 16% across c and 21% along c, a contrast of 5 points.", "Between 0.5 and 5 eV, a small sphere of it in water absorbs with its most prominent peak at 1.52 eV, where its cross-section for each volume is 16 μm² per μm³ and ε is −0.09 + 6.8i for the polarisation that absorbs most. By 5 eV that cross-section has risen further, to 43. The sphere's plasmon needs ε₁ near −3.5 and a small ε₂.", "From 1.27 eV to 1.52 eV, ε₁ is negative for one polarisation and positive for another, and that is the widest of several such stretches. But to count as hyperbolic it has to be larger in size than ε₂ in both, and no such range is 0.05 eV wide. Within that stretch it comes nearest at 1.40 eV, where ε is −1.2 + 9.8i across c and 3.1 + 5.9i along c."]}, "run_times": {"this_property": ["r²SCAN single point with independent-particle optics (14 atoms, 245 k-points, 81 empty bands): 14 min on 16 vCPUs (AMD EPYC)."]}}